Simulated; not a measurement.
{"formula": "In2TiO5", "space_group": "Pnma", "property": "point defect", "of": {"defect": "N on O's site", "site": ["O", "4c", 0.4391, 0.25, 0.6756]}, "method": {"name": "r²SCAN supercell at one k-point, searched from several starting structures in PBEsol, relaxed in VASP, given its energies by single points in our DFT code, corrected for its size, and set against HSE06's band edges", "program": "VASP 6.6.1 for the supercells' structures, with our DFT code for their energies, our DFT code for the band edges and the permittivity, and pydefect 0.10.1 for the correction", "known_error": "Twenty-four acceptors' levels were 0.26 eV from measured ones on average, and mostly too deep; formation energies were 0.5 eV off for Schottky and Frenkel pairs, nearly all in halides, and a like calculation of neutral oxygen vacancies was 0.8 eV off. All those tests but the oxygen vacancies' had VASP's energies for the supercells, and not our DFT code's. The cells weren't relaxed again in our DFT code, which would usually change the energies only slightly."}, "notes": ["No charge more positive than +3 was calculated, though it may reach one, so a level may be missing, and the formation energy too high. Only the nearest neighbours are listed, so longer bonds may be left out. In such a compound of Ti, HSE06's gap may be too wide as well as too narrow, and the levels' depths err with it. The edges' error also passes into the formation energies of charged states, and of those with a shallow or localised carrier.", "The remaining notes are on the crystal's structure and ground state.", "The gap in r²SCAN is typically 20 to 30% too narrow, by our tests."], "structure": {"cell": {"a": 7.277, "b": 3.5, "c": 14.955}, "sites": [["In", "4c", 0.0999, 0.25, 0.0835], ["In", "4c", 0.1725, 0.25, 0.7395], ["Ti", "4c", 0.1088, 0.25, 0.4222], ["O", "4c", 0.2411, 0.25, 0.3195], ["O", "4c", 0.3464, 0.25, 0.4957], ["O", "4c", 0.3714, 0.25, 0.1487], ["O", "4c", 0.4264, 0.25, 0.9545], ["O", "4c", 0.4391, 0.25, 0.6756]], "relaxed_in": "r²SCAN", "starting_structure": "a calculated one from the Materials Project"}, "values": {"host_band_gap_eV": 3.69, "stable_charges": null, "transition_levels": [{"charges": "+3/0", "above_valence_band_eV": null, "below_conduction_band_eV": null}, {"charges": "0/-1", "above_valence_band_eV": null, "below_conduction_band_eV": null}], "formation_energy_with_fermi_level_at_valence_band_top_eV": {"+3": null, "+1": null, "0": 3.1, "-1": 4.66}, "formation_energy_with_fermi_level_in_mid_gap_eV": 2.82, "growth_for_these_energies": {"favours_the_defect": "most", "chemical_potentials_from_elements_at_0_K_eV": {"N": -1.03, "O": -3.07}, "in_equilibrium_with": ["N₂ gas at 1000 K and 1 bar", "solid TiO₂ from the Materials Project", "solid InO from Alexandria"]}, "unpaired_electrons": {"+3": null, "0": 1, "-1": 0}}, "ground_state": {"method": "r²SCAN", "program": "our DFT code", "energy_above_hull_meV_per_atom": 0, "magnetic_order": "none"}, "notes_on_the_results": {"notes": ["Charges from +3 to −1 were calculated, in a supercell of 128 atoms whose images lie 10.1 Å apart. There, at one mean-value k-point, away from Γ, VASP relaxed 19 defect structures with PBEsol, and then, with r²SCAN, the best at each charge that the defect held. A relaxation stops, often at its first step in the second functional, once it is predicted to gain under 4 meV more in the first or 8 meV in the second, and that gain is counted. One that runs out of steps may have up to 50 meV left. The size correction (after Kumagai and Oba) uses a static permittivity of 18 to 28 by axis. Of three sites it is on the one that is lowest at a charge of −1, by 0.15 and 0.76 eV in PBEsol. Its other charges were started only there, and on another site its levels may differ. Of the five sites that O has, only three were calculated.", "Aligned by the mean electrostatic potential, HSE06's valence-band top lies 0.70 eV below r²SCAN's, and its conduction-band bottom 0.25 eV above r²SCAN's, whose gap is 2.74 eV with the supercell's settings. Unless it is said below, a deep level stays put while those edges move, so its depth changes by that edge's shift.", "The formation energies and levels are from single points in our DFT code with r²SCAN, at the same k-point, on the structures that VASP relaxed: the perfect cell's and the defect's at charges of +3, +2, +1, 0 and −1. The elements' energies are our DFT code's too, as the chemical potentials are. The structures, the spins, the orbitals that decide which states count and the relaxation that follows a capture are VASP's. So are r²SCAN's own gap and band edges above.", "At a charge of −1, it has 4 In at 2.09 to 2.16 Å, where O had 4 In at 2.12 to 2.25 Å. At a charge of 0, with one unpaired electron and 63% of the atoms' spin on one N, it has 4 In at 2.13 to 2.27 Å, where O had 4 In at 2.12 to 2.25 Å. At a charge of +3, it has 2 O at 1.44 to 1.51 Å and 2 In at 2.08 to 2.21 Å, where O had 4 In at 2.12 to 2.25 Å (of which 2 In are now 2.96 to 3.62 Å away), and lies 1.5 Å off the site, and one O atom has moved 0.8 Å towards the defect's site.", "The following capture's numbers are only for information, and aren't settled, since its level isn't. At a charge of 0 the defect can capture an electron from the conduction-band bottom, which frees 2.13 eV. The atoms then move, by 2.5 amu^½ Å in mass-weighted distance, and give 0.88 eV to phonons, so the emission peaks at 1.25 eV. Of that relaxation, 0.25 eV is the correction for the cell's size, mostly for the ions' polarisation beyond it. The motion and its forces are only those within the cell. By the forces that set off that motion, the phonons' mean energy is 55 meV, and so the Huang–Rhys factor is 16. That makes the band 0.52 eV wide at half its height in the cold, and 0.58 eV at 300 K. The two states' parabolas cross 0.45 eV up, which is the classical barrier to capture without light. Any error in HSE06's gap passes into these energies. Stiff modes rule the phonons' mean energy, so the Huang–Rhys factor is a lower bound. In our tests in GaN, this method's emission peaks were 0.15 to 0.9 eV too low.", "This method gives each carrier all of its band edge's move from r²SCAN to HSE06, or none of it, though a carrier may really take a part. Carriers that several atoms near the defect share are given none, which may leave the calculated state too low at a charge of +2, +1 and 0. So the energy at a charge of +2 turns on that, and isn't settled. That leaves the list of stable charges and the levels (+3/0) and (0/−1) unsettled.", "N₂ and O₂ are taken as no richer than at 1000 K and 1 bar, and all else is at 0 K. With the Fermi level near enough to the valence-band top its energy is below zero, so it would form until it had pushed the Fermi level back.", "With two or more holes, this defect may have a lower structure than the search found, since the atoms around it can then bond or move in more ways than were tried. So the values that this is likeliest to change aren't given, and the others are for the structures that were found."]}, "run_times": {"this_property": ["Our DFT code, r²SCAN single point, 7 runs: from 18 s (32 atoms, 30 k-points) to 5.0 min (128 atoms, 1 k-point, spin-polarised) on 4 vCPUs, summing to 20 min.", "Our DFT code, HSE06 single point with band energies (32 atoms, 30 k-points, bands at 3 k-points): 3.9 min on 16 vCPUs (AMD EPYC).", "Our DFT code, r²SCAN single point with band energies (32 atoms, 64 k-points, bands at 4 k-points): 13 s on 16 vCPUs (AMD EPYC).", "Our DFT code, r²SCAN DFPT Γ-point phonons, permittivity and Born charges with their ground state (32 atoms, 42 k-points, further k-points of its own for the field's response): 1.8 min on 16 vCPUs (AMD EPYC).", "pydefect, finite-size charge corrections, 23 runs: 2 to 3 s each on 4 vCPUs, summing to 49 s.", "Its runs, timed or not, include those on the perfect crystal, and any on an element, but not those behind its hull of competing phases."]}}